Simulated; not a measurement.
{"formula": "Ir2VGa", "space_group": "I4/mmm", "property": "relaxed structure and formation energy", "method": {"name": "r²SCAN", "program": "our DFT code", "known_error": "On magnetic metals in our tests, it missed measured formation enthalpies by 0.08 eV per atom and volumes by 2% on average. Its competing phases and elements may have used any of our builds. Put on one zero, their energies agreed within 0.13 meV per atom in nine of ten, but about one magnetic run in fifty ended in another state."}, "notes": ["A learned potential took the relaxation's first steps, and DFT finished it. No distortion of lower symmetry was looked for, except any that an order of spins or orbitals brings, so the crystal may be unstable against one.", "The values with spin–orbit coupling rest on a further run, with no atom moved and the spins started along c. All the others leave it out. In our tests on six compounds, our DFT code and VASP differed by 0.01 eV per atom on average in the coupling's effect on the formation energy.", "The hull is built from a list of measured and predicted phases of these elements, in the same method. Most of those were relaxed by a learned potential and then loosely by DFT, which in a few left the potential's cell as it was.", "In our tests the cohesive energies of 22 transition metals missed by 0.4 eV per atom on average, and a compound carries its elements' errors in proportion.", "The states at the Fermi level are averaged over about 0.1 eV.", "The formation energy is relative to fcc Ir, bcc V and α-Ga.", "r²SCAN can give a metal moments that are too large, or that the real one lacks, and can choose the wrong order."], "caution": "Some of these results are doubtful; see the notes after them.", "values": {"formation_energy_eV_per_atom": -0.552, "energy_above_hull_meV_per_atom": 8, "cohesive_energy_eV_per_atom": 5.99, "band_gap_eV": 0.0, "states_at_fermi_level_per_eV_per_atom": 0.56, "unenhanced_sommerfeld_coefficient_mJ_per_K2_per_mol_of_atoms": 1.31, "density_g_per_cm3": 15.14, "volume_Å3_per_atom": 13.85, "magnetic_order": "ferromagnetic", "kind_of_order_is_decided_in_this_method": true, "net_moment_μB_per_formula_unit": 0.48, "formation_energy_with_spin_orbit_eV_per_atom": -0.536, "band_gap_with_spin_orbit_eV": 0.0, "states_at_fermi_level_with_spin_orbit_per_eV_per_atom": 0.59, "dimensions_of_bonding": 3, "is_polar": false, "nearest_neighbours_Å": {"Ir–Ga": 2.65, "Ir–V": 2.65}, "neighbours": {"Ir": "4 V at 2.65 Å, 4 Ga at 2.65 Å and 4 Ir at 2.80 Å [cuboctahedron]", "V": "8 Ir at 2.65 Å and 4 Ga at 2.80 Å [cuboctahedron]", "Ga": "8 Ir at 2.65 Å and 4 V at 2.80 Å [cuboctahedron]"}, "shortest_distances_of_other_pairs_Å": {"V–V": 3.97, "Ga–Ga": 3.97}, "lowest_mixture_of_other_formulas": [{"formula": "Ir3Ga5", "space_group": "P-4n2", "share_of_atoms": 0.4, "formation_energy_eV_per_atom": -0.517, "structure_is_from": "the Materials Project"}, {"formula": "VIr", "space_group": "Cmmm", "share_of_atoms": 0.4, "formation_energy_eV_per_atom": -0.605, "structure_is_from": "the Materials Project"}, {"formula": "VIr3", "space_group": "P6_3/mmc", "share_of_atoms": 0.2, "formation_energy_eV_per_atom": -0.554, "structure_is_from": "the Materials Project"}], "energy_above_that_mixture_meV_per_atom": 8}, "structure": {"cell": {"a": 3.966, "c": 7.046}, "sites": [["Ir", "4d", 0, 0.5, 0.25], ["V", "2a", 0, 0, 0], ["Ga", "2b", 0, 0, 0.5]], "relaxed_in": "r²SCAN", "before_relaxation": {"source": "a calculated one from the Alexandria database", "space_group": "I4/mmm", "cell": {"a": 3.981, "c": 7.144}, "sites": [["Ir", "4d", 0, 0.5, 0.25], ["V", "2a", 0, 0, 0], ["Ga", "2b", 0, 0, 0.5]]}}, "notes_on_the_results": {"notes": ["The VIr₃ in the mixture lies 19 meV per atom below a measured form, which is in space group Pm-3m (COD 1538096).", "Another structure of this formula, one from Alexandria in space group P4/mmm, lies 1 meV per atom below the crystal, which counts as a tie, and has nearly the same volume.", "In its magnetic order, a distortion shifts atoms by up to 0.03 Å, which is averaged out in the structure that is given."]}, "run_times": {"relaxation_and_ground_state": ["The learned potential PET-OMat, first guess at the structure, which DFT may not use (4 atoms): 7 s on 4 vCPUs (AMD EPYC).", "Our DFT code, r²SCAN single point, 6 runs: from 4 s (4 atoms, 800 k-points, light settings) to 16 s (8 atoms, 400 k-points, spin-polarised, light settings) on 4 vCPUs, summing to 57 s.", "Our DFT code, r²SCAN single point, 2 runs (8 atoms, spin-polarised): 18 s (500 k-points, light settings) and 30 s (1,944 k-points) on 16 vCPUs (Intel Xeon).", "Our DFT code, r²SCAN relaxation (4 atoms, 800 k-points, spin-polarised, 5 steps): 13 s on 4 vCPUs (AMD EPYC).", "Our DFT code, r²SCAN relaxation, 3 runs: from 10 s (4 atoms, 3,888 k-points, 5 steps) to 35 s (8 atoms, 384 k-points, spin-polarised, 6 steps) on 16 vCPUs, summing to 63 s.", "Our DFT code, r²SCAN single point (8 atoms, 432 k-points, spin-polarised, light settings): 34 s on 4 vCPUs (AMD EPYC).", "Our DFT code, r²SCAN single point with band energies (8 atoms, 1,944 k-points, bands at 205 k-points, spin-polarised): 54 s on 16 vCPUs (Intel Xeon).", "Our DFT code, r²SCAN single point with density of states (8 atoms, 216 k-points, 1,728-point k-mesh for the density of states, spin-polarised): 23 s on 16 vCPUs (Intel Xeon).", "Our DFT code, r²SCAN+SOC single point with density of states (8 atoms, 216 k-points, 1,728-point k-mesh for the density of states): 63 s on 16 vCPUs (Intel Xeon).", "Together these used 74 vCPU-minutes."]}}